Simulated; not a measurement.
{"material": "amorphous Hf₂Si₂O₅N₂", "defect": "interstitial K", "method": "These results are calculated by density functional theory, in the hybrid HSE06 unless a key names another functional. The film is modelled by 6 periodic cells, with no surface, which were chosen from 12 for a low energy, a wide gap and few dangling bonds. First the learned potential PET-MAD-S 1.6 quenched them from the melt at about 70 K/ps, with springs to keep hot anions from pairing. r²SCAN then aged each by keeping whichever of over 100 local disturbances lowered it, and r²SCAN+rVV10 relaxed it to zero stress. Plain r²SCAN then relaxed its atoms once more. Each site is a random hollow of a cell. The film only relaxes about the defect, and isn't melted or annealed with it, so an impurity that was there during growth may be bonded otherwise. The search can move the defect by a bond or more, and to another place at each charge. Our plane-wave PAW DFT code relaxed each charge at fixed volume and spin, first in r²SCAN (500 eV) from distorted starts and from the neighbouring charges' structures, and then in HSE06 (450 eV) from the best of those, at Γ. Spin–orbit coupling and zero-point motion are left out. Charged cells have Kumagai and Oba's correction, and vertical levels that of Gake et al., both in our own code, with the film's dielectric constants from perturbation theory in r²SCAN, at Γ in one to three of its cells.", "known_error": "In our tests, mostly on vacancies, H and main-group guests in oxides and nitrides, a site's thermodynamic level in HSE06 moved by 0.05 eV in VASP at the same structures (root mean square), by 0.2 in a cell four times as large, and by 0.2 with 60% more starts, which moved a mean of six sites by 0.1. Most hardly moved, and a few by 1 eV or more. Those starts moved HSE06's vertical levels by 0.4 eV, and formation energies in both HSE06 and r²SCAN by 0.2, apart from two sites in Si₃N₄. Where we compared them, HSE06's gaps of such cells lay from about 1.5 eV under measured ones (SiO₂ and AlN) to about 1 over (Nb₂O₅), so whether a level near an edge is in a real film's gap isn't settled.", "check_against_measurements": "We found no measured level of an identified defect in an amorphous nitride. In HSE06, eleven vertical levels in amorphous oxides were 0.9 eV from measured absorption, photoemission and detrapping energies (root mean square), which misses our bar of 0.6, though an absorption also has the attraction that these leave out. The error in a change was 1.2 eV, against 2.1 for predicting none. HSE06's thermodynamic levels in two silicate glasses failed against redox potentials in melts: under 80% of pairs were in order, and changes were worse than predicting none. A melt compensates each charge and these cells don't, and the errors follow the defect's charge, by about 1 eV for each unit.", "definitions": "A level is the Fermi level at which two relaxed charges are equal in energy, whatever barrier lies between them. A vertical level keeps the atoms of its first charge, and has no attraction between electron and hole. Each method's edges are its own highest filled and lowest empty levels of the same cell with nothing added. They can be tail states, and they and the film's own traps can lie on the miscoordinated atoms that a fast quench leaves. U is the level at which a charge gains an electron less that at which it loses one. It is given only at sites where every carrier is on or beside the defect, and the spin on the K changes in both steps with no bond between anions made or broken, so its mean needn't be the difference of the mean levels. A carrier counts as spread if under about half of it lies in a sphere of 15 atoms' volume. So small a cell can't hold a shallow, hydrogen-like state. A state with no unpaired electron is spin-restricted. Each method has its own state of each charge, which is the lowest that it found, except that one with a spread carrier has to be 0.7 eV lower to count, and one with a carrier trapped elsewhere 0.5 eV. Charges that weren't tried can be lower, as the film itself can trap further carriers. A bond is any contact within 0.45 Å of the covalent radii's sum that no third atom bridges at over 80°. Formation energies have the Fermi level at the method's own valence edge, and exchange atoms with bcc K. They leave out what the glass itself gained, where undoing the defect shows a gain. If the K held all the change, its formal valence would be the charge. An atom's spin or share is that in its Voronoi cell.", "charges_tried": ["+1", "0"], "site": "3 of 6", "place_angstrom": [0.2, 2.97, 10.8], "the_host_cells_atoms_by_number_of_bonds_in_r2scan": {"Hf": {"5": 3, "6": 10, "7": 6, "8": 1}, "N": {"3": 8, "4": 12}, "O": {"2": 19, "3": 29, "4": 2}, "Si": {"4": 20}}, "structure_before_relaxing_made_from_the_r2scan_host": {"lattice_angstrom": [[11.173, -0.176, -0.069], [-0.179, 10.905, -0.076], [-0.07, -0.076, 11.481]], "positions_angstrom": {"Hf1": [9.82, 8.28, 0.69], "Hf2": [6.39, 10.63, 3.7], "Hf3": [3.21, 0.43, 2.74], "Hf4": [1.34, 8.07, 3.59], "Hf5": [1.79, 8.19, 10.33], "Hf6": [5.56, 7.29, 6.98], "Hf7": [5.02, 3.92, 2.46], "Hf8": [0.6, 6.17, 7.95], "Hf9": [10.5, 5.46, 2.31], "Hf10": [8.42, 5.91, 7.16], "Hf11": [3.77, 10.14, 5.66], "Hf12": [1.84, 3.45, 2.27], "Hf13": [9.34, 8.34, 8.86], "Hf14": [0.58, 10.73, 4.97], "Hf15": [7.4, 6.37, 3.82], "Hf16": [4.96, 10.08, 8.61], "Hf17": [9.96, 3.58, 8.81], "Hf18": [3.8, 6.68, 1.12], "Hf19": [6.39, 7.44, 10.22], "Hf20": [0.14, 4.32, 5.33], "N21": [3.0, 10.17, 9.88], "N22": [1.26, 10.11, 2.89], "N23": [10.41, 0.23, 6.31], "N24": [4.33, 10.01, 3.67], "N25": [6.77, 5.69, 5.77], "N26": [5.77, 7.52, 0.62], "N27": [3.21, 7.57, 2.92], "N28": [-0.15, 3.75, 3.24], "N29": [8.05, 8.77, 10.76], "N30": [10.16, 4.67, 6.95], "N31": [0.41, 4.94, 9.56], "N32": [5.6, 9.84, 10.6], "N33": [5.9, 3.23, 7.0], "N34": [0.13, 6.4, 4.53], "N35": [2.65, 0.86, 4.87], "N36": [6.21, 8.26, 3.45], "N37": [6.58, 3.26, 1.05], "N38": [10.32, 7.41, 7.2], "N39": [2.17, 6.42, 11.23], "N40": [5.38, 3.5, 9.83], "O41": [4.33, 7.89, 5.35], "O42": [5.39, 3.59, 4.41], "O43": [4.85, 5.0, 0.46], "O44": [5.8, 5.7, 2.91], "O45": [6.05, 0.85, 8.27], "O46": [3.55, 0.02, 7.58], "O47": [10.53, 1.79, 8.65], "O48": [4.35, 5.33, 6.32], "O49": [3.27, 4.53, 8.61], "O50": [7.12, 5.39, 10.91], "O51": [9.33, 2.32, 4.76], "O52": [8.28, 7.71, 2.04], "O53": [7.72, 0.86, 0.13], "O54": [3.26, 2.95, 6.56], "O55": [5.73, 0.74, 5.55], "O56": [3.17, 4.92, 2.18], "O57": [9.19, 3.77, 10.67], "O58": [1.89, 7.54, 8.53], "O59": [3.61, 2.39, 2.49], "O60": [2.57, 3.73, 10.94], "O61": [8.31, -0.14, 4.65], "O62": [9.6, 10.22, 8.66], "O63": [3.36, 8.66, 0.29], "O64": [2.17, 3.65, 4.31], "O65": [8.97, 2.17, 2.0], "O66": [6.62, 1.28, 2.65], "O67": [8.96, 6.23, 9.4], "O68": [0.69, 4.64, 0.92], "O69": [8.75, 5.17, 3.04], "O70": [10.76, 0.79, 3.36], "O71": [9.62, 6.13, 0.47], "O72": [10.89, 8.16, 10.39], "O73": [1.35, 1.44, 1.63], "O74": [0.79, 2.49, 5.97], "O75": [1.96, 9.22, 5.37], "O76": [1.73, 5.15, 6.59], "O77": [4.94, 7.91, 8.85], "O78": [6.12, 5.7, 8.39], "O79": [7.99, 1.48, 6.75], "O80": [5.44, 9.36, 6.83], "O81": [8.77, 7.02, 5.28], "O82": [7.54, 7.78, 7.85], "O83": [10.33, 10.18, 1.06], "O84": [6.92, 9.84, 1.54], "O85": [10.72, 8.76, 4.64], "O86": [3.07, 1.92, 9.27], "O87": [7.95, 4.03, 8.35], "O88": [1.12, 0.15, 8.35], "O89": [0.06, 7.61, 2.02], "O90": [4.17, 0.23, 1.01], "Si91": [2.61, 0.43, 8.86], "Si92": [5.66, 4.38, 5.75], "Si93": [6.31, 4.06, 8.46], "Si94": [2.3, 2.42, 5.38], "Si95": [6.02, 4.16, 11.29], "Si96": [10.72, 0.36, 7.96], "Si97": [0.38, 0.22, 2.14], "Si98": [9.03, 0.92, 5.64], "Si99": [1.39, 4.95, 10.96], "Si100": [10.34, 7.39, 5.42], "Si101": [8.78, 5.3, 10.76], "Si102": [3.14, 4.48, 7.02], "Si103": [9.96, 2.28, 3.25], "Si104": [7.15, 10.2, -0.09], "Si105": [4.07, 10.05, -0.21], "Si106": [6.72, 8.21, 1.81], "Si107": [4.5, 8.25, 3.76], "Si108": [7.47, 1.9, 1.4], "Si109": [3.61, 3.38, 9.73], "Si110": [6.37, 1.56, 6.84], "K111": [0.2, 2.97, 10.8]}}, "gap_in_hse06_ev": 4.3, "gap_in_r2scan_ev": 3.34, "levels": [{"charges": "+1/0", "above_valence_edge_in_hse06_ev": 3.68, "below_conduction_edge_in_hse06_ev": 0.62, "above_valence_edge_in_r2scan_ev": 2.96, "notes_on_hse06": ["Here a carrier lies mainly on the film's atoms beyond the defect's first neighbours at charge 0, in a trap that the film has anyway or that the defect made."]}], "states_in_hse06": [{"charge": "+1", "unpaired_electrons": 0, "lowest_of_the_charges_tried_at_fermi_levels": "below 3.68 eV", "formation_energy_in_r2scan_ev": -3.89, "correction_included_in_hse06_ev": 0.36, "bonds_of_the_added_K": "O at 2.58, O at 2.65, O at 2.68, O at 2.68, O at 2.78, O at 2.85, O at 3.07 Å", "unpaired_electrons_tried_in_either_method": [0], "starts": {"HSE06": 1, "r²SCAN": 7}, "largest_force_ev_per_angstrom": 0.041, "relaxed_positions_of_atoms_that_moved_over_0.15_angstrom": {"Hf17": [9.97, 3.66, 8.68], "K111": [-0.93, 1.54, 11.2]}}, {"charge": "0", "unpaired_electrons": 1, "carriers": "some trapped elsewhere in the film", "lowest_of_the_charges_tried_at_fermi_levels": "above 3.68 eV", "formation_energy_in_r2scan_ev": -0.93, "bonds_of_the_added_K": "O at 2.60, O at 2.65, O at 2.65, O at 2.68, O at 2.81, O at 2.86, O at 2.99 Å", "atoms_with_most_spin": [{"atom": "Hf6", "spin": 0.6, "from_the_added_atom_angstrom": 8.1, "bonds": "O at 2.09, O at 2.11, O at 2.16, O at 2.18, O at 2.32, N at 2.48, O at 2.71 Å"}], "unpaired_electrons_tried_in_either_method": [1], "starts": {"HSE06": 2, "r²SCAN": 15}, "largest_force_ev_per_angstrom": 0.02, "relaxed_positions_of_atoms_that_moved_over_0.15_angstrom": {"Hf6": [5.33, 7.18, 6.93], "Hf10": [8.29, 6.06, 7.18], "Hf17": [9.96, 3.71, 8.68], "O48": [4.33, 5.22, 6.2], "O62": [9.69, 10.31, 8.79], "O67": [9.13, 6.17, 9.39], "O82": [7.62, 7.84, 8.22], "K111": [-0.93, 1.54, 11.17]}}]}